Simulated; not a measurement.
{"material": "AlN with Sc on 25% of the cation sites, as a (0001) film at -1% biaxial strain", "series": ["AlN with n Sc on cation sites, in a cell of 48 formula units, as a film at -1% strain: the number n changes", "AlN with 12 Sc on cation sites, in a cell of 48 formula units, as a film: the strain changes"], "method": "Plane-wave PAW DFT in our DFT code, with static nuclei, in a neutral periodic cell of 48 formula units, Al36Sc12N48. Structures were searched with the learned potential PET-MAD, which also proposed the steps, and relaxed on r²SCAN+rVV10's forces at the k-point (¼, ¼, ¼). Values in r²SCAN, PBEsol and LDA are each relaxed again in that functional, on its own lattice, and HSE06's are single points on the r²SCAN+rVV10 structures. Energies, gaps and charges are taken on four k-points that include Γ, after a search for lower electronic states, which also tries spin in the main method, and in the others if the gap is narrow. A gap is between the last filled and the first empty level there, a defect's included. The smooth cutoff is centred at 570 eV, or 510 eV in HSE06. The film is a bulk cell with no surfaces, whose plane is held at this strain from the same composition's stress-free wurtzite phase (positive is tensile). Its height is free. The cations are in one fixed quasi-random arrangement. Coordinations are Hoppe's effective ones, with their weighted bond lengths. The dopants' and vacancies' sites aren't searched again in the reversed state, so it can differ in energy. Uniform reversal is a climbing elastic band on which the columns of atoms along c are held in step. The atoms are otherwise free. A barrier is its top over the starting state. That top wasn't tested for a second unstable direction, so a lower way may lie beside it. The polarisation is half the charge that a reversal moves along c, by Berry phases. Those phases, and the images' and the reversed state's energies, are at (¼, ¼, ¼). The steepest slope is the field along c at which the band's own path would run downhill throughout. Nothing is relaxed in a field, so it only estimates the intrinsic coercive field. Real films switch by nuclei and moving walls, at lower fields. The free path holds no atoms, and its barrier depends on the cell's size. It was searched with PET-MAD, on which its way between the saddles rests. The other methods have only the saddle that is highest in the main one.", "known_errors": ["The checks against measurements give mean differences, for r²SCAN+rVV10 unless another method is named. Our marks were set beforehand. A value's is in brackets, and changes between compositions or stresses have to be within 50% of their size, with 80% going the right way.", "The polarisation, against the remanent one of AlScN, AlBN, AlYN, AlGdN, GaScN and ZnMgO films: 7% off on 15 values (mark 10%); the changes are 37% off; 6 of 6 go the right way. This met our marks.", "The steepest slope of a uniform reversal's energy against its polarisation, in stress-free cells, against alloy films' coercive fields: 4.0 times as large on 9 values (mark 50%). This missed our marks. In clamped AlScN it's 6 times. Films switch by nuclei and moving walls.", "That slope's relative changes, against those of coercive fields: the changes are 39% off; 12 of 14 go the right way. This met our marks.", "Barriers have no measured values. Other dopants weren't checked, nor the effects of vacancies.", "VASP's r²SCAN+rVV10 differs by 1% on 6 barriers (of 228 meV per formula unit on average).", "In undoped crystals, on 24 barriers (of 409 meV per formula unit on average), the differences from the RPA are 3% for r²SCAN+rVV10, 4% for r²SCAN, 8% for PBEsol, 4% for LDA and 2% for HSE06.", "The free path is searched twice, the second time harder, and the lower sound one is kept. ", "Our DFT code warns that the Berry phases' mesh is coarse, but 2×2×4 k-points changed 7 polarisations by 0.2% at most.", "Another quasi-random arrangement of the dopants changed 12 uniform barriers by 4% on average, and 19 meV per formula unit at most."], "starting_state": {"r²SCAN+rVV10": {"a_A": 3.188, "c_A": 5.047, "c_over_a": 1.583, "mean_u": 0.3865, "least_and_most_buckling_of_a_column_A": [0.38, 0.65], "volume_per_cation_site_A3": 22.21, "by_element": {"Al": {"coordination": 4.0, "bond_A": 1.894, "bader_charge_e": 2.5}, "Sc": {"coordination": 4.0, "bond_A": 2.062, "bader_charge_e": 1.88}, "N": {"coordination": 3.8, "bond_A": 1.922, "bader_charge_e": -2.34}}, "mean_stress_in_the_plane_GPa": -3.6}, "gap_eV": {"r²SCAN+rVV10": 4.08, "HSE06": 4.99}}, "uniform_reversal": {"by the layered hexagonal structure": {"motion": "Each buckled layer flattens, and buckles the other way.", "barrier_meV_per_formula_unit": {"r²SCAN+rVV10": 356.4, "r²SCAN": 364.6, "PBEsol": 312.2, "LDA": 311.1, "HSE06": 353.1}, "polarisation_uC_per_cm2": {"r²SCAN+rVV10": 122.9, "r²SCAN": 123.1, "PBEsol": 121.9, "LDA": 123.3}, "steepest_slope_as_a_field_there_and_back_MV_per_cm": {"r²SCAN+rVV10": [31.5, 30.9], "r²SCAN": [31.6, 31.1], "PBEsol": [28.2, 28.0], "LDA": [29.0, 28.6]}, "reversed_state's_energy_meV_per_formula_unit": {"r²SCAN+rVV10": 4.1, "r²SCAN": 4.1, "PBEsol": 3.4, "LDA": 3.6}, "r²SCAN+rVV10": {"anions'_mean_travel_against_the_cations_A": 1.148, "effective_charge_of_an_anion_over_that_travel_e": -2.97, "images": {"charge_switched_uC_per_cm2": [0.0, 7.4, 18.9, 36.0, 59.4, 89.4, 122.8, 155.8, 185.9, 209.4, 226.6, 238.3, 245.9], "energy_meV_per_formula_unit": [0.0, 15.9, 63.1, 137.2, 229.6, 318.6, 356.0, 319.8, 231.9, 139.7, 66.3, 19.7, 4.1], "largest_force_left_eV_per_A": 0.03}}, "top": {"r²SCAN+rVV10": {"a_A": 3.188, "c_A": 4.513, "c_over_a": 1.416, "mean_u": 0.5001, "least_and_most_buckling_of_a_column_A": [-0.01, 0.01], "volume_per_cation_site_A3": 19.86, "by_element": {"Al": {"coordination": 3.4, "bond_A": 1.821, "bader_charge_e": 2.52}, "Sc": {"coordination": 4.2, "bond_A": 2.019, "bader_charge_e": 1.84}, "N": {"coordination": 3.4, "bond_A": 1.856, "bader_charge_e": -2.35}}, "mean_stress_in_the_plane_GPa": -35.3}, "gap_eV": {"r²SCAN+rVV10": 2.03, "HSE06": 2.81}}}}, "lowest_free_path_found": {"search": "PET-MAD relaxed 10 paths, towards 1 reversed state. The one that was kept, by its r²SCAN+rVV10 top, began as the route by the layered hexagonal structure, taken by single columns. It has 22 high summits in PET-MAD, of which r²SCAN+rVV10 refined 1.", "barrier_meV_per_formula_unit": {"r²SCAN+rVV10": 83.9, "r²SCAN": 80.4, "PBEsol": 80.0, "LDA": 83.5, "HSE06": 79.5}, "r²SCAN+rVV10": {"barrier_eV_per_cell": 4.03, "barrier_over_the_lowest_uniform_one": 0.24, "columns_at_the_top": {"under a fifth of the way": 7, "on their way": 1, "over four fifths of the way": 16}}, "top": {"r²SCAN+rVV10": {"a_A": 3.188, "c_A": 5.125, "c_over_a": 1.608, "mean_u": 0.5422, "least_and_most_buckling_of_a_column_A": [-0.69, 0.68], "volume_per_cation_site_A3": 22.55, "by_element": {"Al": {"coordination": 3.9, "bond_A": 1.887, "bader_charge_e": 2.5}, "Sc": {"coordination": 4.0, "bond_A": 2.057, "bader_charge_e": 1.88}, "N": {"coordination": 3.8, "bond_A": 1.914, "bader_charge_e": -2.34}}, "mean_stress_in_the_plane_GPa": -4.9}, "gap_eV": {"r²SCAN+rVV10": 3.81, "HSE06": 4.65}}}, "changes": {"from": "AlN with Sc on 25% of the cation sites, as a (0001) film at 0% biaxial strain", "the barrier to uniform reversal by the layered hexagonal structure, in meV per formula unit": {"r²SCAN+rVV10": 74.2, "r²SCAN": 73.1, "PBEsol": 72.0, "LDA": 74.6, "HSE06": 73.1, "methods_agree_on_the_sign": "yes"}, "the barrier on the lowest free path found, in meV per formula unit": {"r²SCAN+rVV10": 7.1, "r²SCAN": 6.0, "PBEsol": 6.6, "LDA": 7.6, "HSE06": 5.6, "methods_agree_on_the_sign": "yes"}, "the polarisation that reverses by the layered hexagonal structure, in μC/cm²": {"r²SCAN+rVV10": 6.0, "r²SCAN": 5.9, "PBEsol": 6.3, "LDA": 6.7, "methods_agree_on_the_sign": "yes"}}, "r²SCAN+rVV10_structure_at_the_top_by_the_layered_hexagonal_structure": {"cell_A": [[9.564, 0.0, 0.0], [0.0, 11.044, 0.0], [0.0, 0.0, 9.025]], "fractional_positions": {"Al": "0.9960 0.0080 0.9730; 0.1550 0.2553 0.9700; 0.9987 0.1652 0.2269; 0.1637 0.4128 0.2236; 0.9959 0.0022 0.4703; 0.1567 0.2505 0.4726; 0.9915 0.1674 0.7163; 0.1554 0.4170 0.7179; 0.9987 0.4981 0.9682; 0.0015 0.6698 0.2266; 0.1626 0.9225 0.2228; 0.9957 0.5021 0.4739; 0.1601 0.7523 0.4718; 0.9936 0.6660 0.7165; 0.1588 0.9196 0.7204; 0.3279 0.1723 0.2220; 0.5014 0.4087 0.2252; 0.5057 0.2464 0.4731; 0.3312 0.4941 0.9703; 0.5036 0.7416 0.9669; 0.5010 0.9215 0.2253; 0.5049 0.7497 0.4758; 0.5063 0.9151 0.7180; 0.8367 0.2521 0.9711; 0.6679 0.1611 0.2261; 0.6724 0.9982 0.4723; 0.8312 0.2490 0.4723; 0.6744 0.1612 0.7195; 0.8382 0.4154 0.7192; 0.6734 0.5036 0.9690; 0.8349 0.7488 0.9701; 0.8389 0.9192 0.2288; 0.6738 0.5010 0.4734; 0.8357 0.7520 0.4727; 0.6766 0.6706 0.7188; 0.8387 0.9165 0.7145", "Sc": "0.1571 0.7511 0.9714; 0.3330 0.0007 0.9726; 0.5049 0.2527 0.9755; 0.3335 0.9993 0.4706; 0.3252 0.1705 0.7214; 0.5102 0.4179 0.7199; 0.3311 0.6634 0.2211; 0.3310 0.4924 0.4704; 0.3311 0.6699 0.7207; 0.6746 0.9923 0.9716; 0.8380 0.4139 0.2229; 0.6697 0.6703 0.2230", "N": "0.9998 0.0039 0.2246; 0.1599 0.2492 0.2230; 0.9956 0.1653 0.4722; 0.1487 0.4113 0.4700; 0.9977 0.0050 0.7188; 0.1451 0.2569 0.7202; 0.9960 0.1701 0.9713; 0.1628 0.4185 0.9718; 0.0136 0.5090 0.2224; 0.1570 0.7599 0.2219; 0.9988 0.6656 0.4741; 0.1524 0.9143 0.4705; 0.9972 0.5027 0.7197; 0.1495 0.7571 0.7212; 0.9849 0.6569 0.9691; 0.1532 0.9267 0.9726; 0.3329 0.0048 0.2242; 0.5013 0.2434 0.2248; 0.3299 0.1825 0.4720; 0.5179 0.4096 0.4743; 0.3333 0.9871 0.7198; 0.5135 0.2402 0.7225; 0.3181 0.1789 0.9720; 0.5047 0.4303 0.9700; 0.3340 0.4804 0.2238; 0.4973 0.7622 0.2261; 0.3312 0.6772 0.4725; 0.5142 0.9125 0.4743; 0.3210 0.4906 0.7179; 0.5153 0.7519 0.7166; 0.3406 0.6581 0.9704; 0.5004 0.9011 0.9690; 0.6696 0.9969 0.2247; 0.8323 0.2370 0.2284; 0.6682 0.1620 0.4711; 0.8349 0.4153 0.4725; 0.6727 0.9972 0.7195; 0.8306 0.2516 0.7150; 0.6820 0.1678 0.9740; 0.8353 0.4149 0.9697; 0.6571 0.4938 0.2202; 0.8471 0.7583 0.2292; 0.6706 0.6657 0.4720; 0.8354 0.9170 0.4722; 0.6867 0.5097 0.7225; 0.8360 0.7541 0.7137; 0.6717 0.6679 0.9702; 0.8516 0.9077 0.9711"}}, "run_times": ["one route's r²SCAN+rVV10 relaxations and elastic bands in our DFT code, with starts and steps from PET-MAD (96 atoms): 664 s on 8 vCPUs (AMD EPYC).", "a search for paths with PET-MAD, and its r²SCAN+rVV10 saddles in our DFT code, 2 runs (96 atoms): 2,568 to 7,592 s each on 16 vCPUs (AMD EPYC).", "r²SCAN+rVV10 single points in our DFT code, with a search for lower electronic states and Bader charges (96 atoms): 309 s on 16 vCPUs (AMD EPYC).", "the phases, bands and saddle relaxed again in r²SCAN, in our DFT code, with steps from PET-MAD (96 atoms): 465 s on 8 vCPUs (AMD EPYC).", "r²SCAN single points in our DFT code, with a search for lower electronic states (96 atoms): 64 s on 16 vCPUs (AMD EPYC).", "the phases, bands and saddle relaxed again in PBEsol, in our DFT code, with steps from PET-MAD (96 atoms): 421 s on 8 vCPUs (AMD EPYC).", "PBEsol single points in our DFT code, with a search for lower electronic states (96 atoms): 31 s on 16 vCPUs (AMD EPYC).", "the phases, bands and saddle relaxed again in LDA, in our DFT code, with steps from PET-MAD (96 atoms): 406 s on 8 vCPUs (AMD EPYC).", "LDA single points in our DFT code, with a search for lower electronic states (96 atoms): 41 s on 16 vCPUs (AMD EPYC).", "HSE06 single points in our DFT code, with a search for lower electronic states (96 atoms): 32 s on one H100.", "r²SCAN+rVV10 single points in our DFT code, with a search for lower electronic states and Berry phases (96 atoms): 220 s on 16 vCPUs (AMD EPYC).", "r²SCAN single points in our DFT code, with a search for lower electronic states and Berry phases (96 atoms): 281 s on 16 vCPUs (AMD EPYC).", "PBEsol single points in our DFT code, with a search for lower electronic states and Berry phases (96 atoms): 72 s on 16 vCPUs (AMD EPYC).", "LDA single points in our DFT code, with a search for lower electronic states and Berry phases (96 atoms): 53 s on 16 vCPUs (AMD EPYC)."]}